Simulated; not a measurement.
{"formula": "SrLaCuSe3", "space_group": "Pnma", "property": "effective masses", "method": {"name": "r²SCAN+rVV10 without spin–orbit coupling or phonons, as the bare bands' conductivity masses, averaged over each edge's carriers at 300 K", "program": "The DFT code and BoltzTraP2 26.3.1", "known_error": "In our tests against HSE06 with spin–orbit coupling, r²SCAN's mean masses were 8% off for the electrons of 12 semiconductors and 13% off for the holes of nine, which were mostly too light."}, "notes": ["A carrier's mass is the harmonic mean over directions.", "The distance to the next band is the least at one k-point, among the states within 0.1 eV of the edge.", "The remaining notes are on the crystal's structure and ground state.", "r²SCAN+rVV10 puts Cu's and Ag's filled d levels too high, so such a compound's gap is typically 0.6 to 1.1 eV too narrow, and can close."], "values": {"electron_mass_mₑ": 0.69, "electron_masses_by_direction_mₑ": {"along b": 0.41, "along a": 1.0, "along c": 1.0}, "electron_density_of_states_mass_mₑ": 0.77, "effective_density_of_conduction_states_at_300_K_per_cm3": 1.7e+19, "conduction_bottom_at": "Γ", "distance_to_the_next_conduction_band_eV": 0.26, "hole_mass_mₑ": 1.0, "hole_masses_by_direction_mₑ": {"along c": 0.56, "along b": 1.4, "along a": 2.0}, "hole_density_of_states_mass_mₑ": 1.0, "effective_density_of_valence_states_at_300_K_per_cm3": 2.7e+19, "valence_top_at": "Γ", "distance_to_the_next_valence_band_eV": 0.02}, "structure": {"cell": {"a": 11.244, "b": 4.19, "c": 13.201}, "sites": [["Sr", "4c", 0.2044, 0.25, 0.0032], ["La", "4c", 0.4871, 0.25, 0.776], ["Cu", "4c", 0.2644, 0.25, 0.2809], ["Se", "4c", 0.1096, 0.25, 0.4106], ["Se", "4c", 0.2477, 0.25, 0.6764], ["Se", "4c", 0.4491, 0.25, 0.3797]], "relaxed_in": "r²SCAN+rVV10", "starting_structure": "a calculated one from the Open Quantum Materials Database"}, "ground_state": {"method": "r²SCAN+rVV10", "program": "dft", "energy_above_hull_meV_per_atom": 15, "magnetic_order": "none"}, "notes_on_the_results": {"notes": ["The remaining notes are on the crystal's structure and ground state.", "The crystal lies 15 meV per atom above another structure of this formula, one built by analogy with a form of SrLaCuS₃, in space group Pnma too but with its atoms arranged differently."]}, "run_times": {"this_property": ["r²SCAN+rVV10 single point with band energies, 6 runs (24 atoms, 20 k-points): from 28 s (bands at 27 k-points) to 2.9 min (bands at 320 k-points) on 16 vCPUs (Intel Xeon), summing to 11 min.", "BoltzTraP2, band interpolation and Boltzmann transport (24 atoms, 10 bands, 348 irreducible k-points): 11 s on 4 vCPUs (AMD EPYC).", "Together these used 2.8 vCPU-hours."]}}